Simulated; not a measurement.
{"step": "CH3C(O)O* + O* → CH2C(O)O* + OH*", "face": "Ir(211)", "about": "Part of a network of reactions for the thermal atomic layer deposition of Ir on itself. The slab was cut from the crystal at rev-vdW-DF2's lattice (a = 3.859 Å), and is 8.5 Å thick, with its lowest 50% of atoms held. It has (111) terraces three atoms wide, between (100) steps. In rev-vdW-DF2's tests of this slab with Cl, CO and an adatom, a finer k-mesh than the energies' moved an energy of adsorption by up to 0.008 eV (0.4%), a wider cell (where the site was the same) by 0.009 eV (0.5%), and more held layers by 0.02 eV (1.2%), where the percentages are of those energies' mean size.", "method": "Plane-wave PAW DFT in our DFT code. rev-vdW-DF2 made the structures and vibrations, from starts that learned potentials proposed, and r²SCAN+rVV10, optB88-vdW and RPBE are single points on those structures. optB88-vdW is close kin to rev-vdW-DF2, so their agreement shows little, and RPBE has no dispersion, so it binds large fragments too weakly. A star marks what is adsorbed. Each fragment is alone in its cell on a clean face, where a film that grows is crowded and rough. Energies are electronic, with no zero-point energy unless they say so. The slab is Ir72, with its lowest 36 atoms held, in a cell of 1.09 nm² by 25 Å, with a dipole correction. Its k-mesh is 2×2 shifted for structures and 3×3 shifted for energies, which are extrapolated from a Gaussian smearing of 0.2 eV. Each energy had a search for lower electronic states. rev-vdW-DF2's also tested for a magnet, and the other methods have spin only where it found one. Wavenumbers are with the slab held still, so by the reduced mass the stretch of a bond to one of its atoms is too low, by up to about half where that atom is much the lighter. Reactants and products are each at their lowest found, and apart, from runs that aren't among those timed here. Atoms count as bonded within 1.22 times the sum of their covalent radii plus 0.1 Å, and hollows of different stacking aren't told apart.", "search": "The learned potential PET-MAD began 18 scans and 40 guesses with the bonds half made, and refined the lowest, which it also tried at 24 other places. Another learned potential climbed from 32 copies of the lowest tops. DFT tried 3 of the lowest paths, and a lower one may exist. Moves between sites and conformers are taken to be faster than the step. One calculator jumped between all these structures, which is the likely cause of any warning on its trajectory's energy.", "known_errors": ["Against 15 barriers of small molecules on Ru, Rh, Ir and NiAl, derived from measurements (three are those of functionals that match molecular beams, one of them RPBE), the mean absolute error was 0.41 eV (46% of the mean size) in rev-vdW-DF2, 0.50 (55%) in r²SCAN+rVV10, 0.35 (39%) in optB88-vdW and 0.16 (18%) in RPBE. On average rev-vdW-DF2 put the 7 from the gas 0.56 eV (77%) too low, the 5 splittings on the surface 0.29 eV (31%) too low and the 3 recombinations 0.28 eV (22%) too high. In rev-vdW-DF2, 29 differences between them of over 0.2 eV (0.87 on average) were 58% off, and 86% had the right sign. So rev-vdW-DF2 missed our pass mark (0.2 eV and 25%, with differences under 50% off and 85% right in sign). RPBE met it. Trends between faces are barely tested. No measured case had a halogen, a precursor or a large ligand, or was on Mo or a silicide.", "A random 162 steps were searched again on PET-MAD alone, about three times as hard and from another seed. In rev-vdW-DF2 its top was over 0.1 eV lower (about 14% of a typical barrier) in 24, and that much higher in 11. Only 10 of the lower ones were converged saddles that lead to the products, and those were at most 0.5 eV lower.", "As a test of the program alone, VASP made r²SCAN+rVV10 single points on the same structures for 1099 steps of smaller fragments without spin. Its barriers differed from our DFT code's by a mean 0.004 eV (0.6% of their mean size), and by at most 0.03."], "outcome": "The top is a saddle that was converged on DFT's forces, with a negative curvature along its mode. DFT relaxations from its two sides gave the structures before and after it. Those could stop at 0.05 eV/Å, so either may be a shelf and no true minimum.", "top_above_the_reactants_eV": {"rev-vdW-DF2": 2.09, "r²SCAN+rVV10": 2.12, "optB88-vdW": 2.13, "RPBE": 2.49, "range": "0.40 eV, 18% of their mean size (0.04 eV without RPBE)"}, "reaction_energy_eV": {"rev-vdW-DF2": 0.56, "r²SCAN+rVV10": 0.46, "optB88-vdW": 0.59, "RPBE": 1.13, "range": "0.67 eV, 98% of their mean size (0.13 eV without RPBE)", "signs": "agree"}, "rates": {"about": "By transition-state theory, at kT/h over the highest in free energy of the top and the two sides, with no tunnelling, diffusion or count of equivalent paths. Where two fragments meet, a constant is per site, and is to be multiplied by both coverages. The adsorbate's atoms vibrate harmonically on a rigid slab, with imaginary modes and those under 50 cm⁻¹ raised to that, which understates the entropy of what is loosely bound.", "°C": [200, 300, 400], "forward": {"rev-vdW-DF2_zero_point_change_to_the_top_eV": -0.15, "rev-vdW-DF2_prefactor_over_the_top_at_300_°C_per_s": "2.4e+11", "log10_rate_constant_per_s": {"rev-vdW-DF2": [-9.4, -5.7, -3.2], "r²SCAN+rVV10": [-9.7, -6.0, -3.4], "optB88-vdW": [-9.7, -6.0, -3.4], "RPBE": [-13.6, -9.2, -6.2], "range": [4.2, 3.5, 3.0], "range_without_RPBE": [0.3, 0.3, 0.2]}}, "backward": {"rev-vdW-DF2_zero_point_change_to_the_top_eV": -0.14, "rev-vdW-DF2_prefactor_over_the_top_at_300_°C_per_s": "5.3e+12", "log10_rate_constant_per_s": {"rev-vdW-DF2": [-2.2, 0.5, 2.3], "r²SCAN+rVV10": [-3.5, -0.6, 1.4], "optB88-vdW": [-2.2, 0.4, 2.3], "RPBE": [-0.3, 2.0, 3.6], "range": [3.2, 2.6, 2.2], "range_without_RPBE": [1.3, 1.1, 0.9]}}}, "in_rev-vdW-DF2": {"apart": {"CH3C(O)O*": "O to 1 Ir (×2)", "O*": "O to 2 Ir", "CH2C(O)O*": "C to 1 Ir; O to 1 Ir (×2)", "OH*": "O to 2 Ir"}, "along_the_path": {"before": {"eV_against_the_top_on_the_structures_mesh": -1.49, "parting_C1–H4_Å": 1.1, "forming_H4–O8_Å": 3.94, "bonded": "O to 1 Ir (×2); O to 2 Ir"}, "top": {"eV_against_the_top_on_the_structures_mesh": 0.0, "parting_C1–H4_Å": 1.59, "forming_H4–O8_Å": 1.13, "bonded": "O to 1 Ir; O to 2 Ir (×2)"}, "after": {"eV_against_the_top_on_the_structures_mesh": -0.13, "parting_C1–H4_Å": 2.53, "forming_H4–O8_Å": 0.99, "bonded": "O to 1 Ir; O to 2 Ir (×2)"}}, "at_the_top": {"bonds_to_the_slab_Å": {"O6–Ir(s)": [2.11], "O7–Ir(s)": [2.1, 2.27], "O8–Ir(s)": [2.02, 2.06]}, "own_bonds_Å": {"C1–H2": 1.09, "C1–H3": 1.09, "C1–C5": 1.4, "C5–O6": 1.29, "C5–O7": 1.37, "H4–O8": 1.13}, "bader_charge_e": -1.28, "bader_charges_e": {"C1": -0.12, "H2": 0.06, "H3": 0.06, "H4": 0.47, "C5": 1.21, "O6": -1.06, "O7": -0.98, "O8": -0.91}, "work_function_eV": {"clean": 5.53, "with_it": 5.37}, "d_band_centre_of_the_bonded_atoms_when_clean_eV": -2.0, "largest_move_of_a_slab_atom_Å": 0.14, "wavenumbers_cm-1": "790i 113 125 172 202 264 309 331 455 524 547 635 676 682 877 942 990 1103 1180 1325 1389 1533 3055 3152", "structure_Å": "C1 0.00 0.00 3.17; H2 0.60 0.54 3.91; H3 -0.92 -0.48 3.51; H4 -0.34 1.28 2.30; C5 0.68 -0.61 2.11; O6 0.22 -1.60 1.42; O7 1.83 0.01 1.71; O8 -0.20 2.13 1.56; Ir(s) 0.47 -1.43 -0.67; Ir(s) 2.94 -0.64 0.04; Ir(s) 0.86 1.21 0.05; Ir(s) -1.36 2.85 0.08"}}, "run_times": ["a search for a fragment's poses with the learned potential PET-MAD (79 atoms): 652 s on 16 vCPUs (Intel Xeon).", "a search for a step's saddles with the learned potential PET-MAD (80 atoms): 959 s on 16 vCPUs (AMD EPYC).", "rev-vdW-DF2 search for a saddle and its ends in our DFT code, with the learned potential PET-MAD choosing the steps, 2 runs (80 atoms): 494 to 706 s each on 16 vCPUs (AMD EPYC).", "rev-vdW-DF2 relaxation of a slab in our DFT code (72 atoms): 37 s on 16 vCPUs (AMD EPYC).", "rev-vdW-DF2 single point on a slab in our DFT code, with a search for lower electronic states, 3 runs (72 to 80 atoms): 23 to 585 s each on 16 vCPUs (AMD EPYC, Intel Xeon).", "r²SCAN+rVV10 single point on a slab in our DFT code, with a search for lower electronic states, 2 runs (72 to 80 atoms): 120 to 184 s each on 16 vCPUs (AMD EPYC).", "optB88-vdW single point on a slab in our DFT code, with a search for lower electronic states, 2 runs (72 to 80 atoms): 48 to 59 s each on 16 vCPUs (AMD EPYC).", "RPBE single point on a slab in our DFT code, with a search for lower electronic states, 2 runs (72 to 80 atoms): 37 to 51 s each on 16 vCPUs (AMD EPYC).", "searches for saddles and their ends with a learned potential, and not DFT (80 atoms): 35 s on one shared H100.", "rev-vdW-DF2 force constants of an adsorbate by finite differences in our DFT code, 2 runs (80 atoms): 524 to 616 s each on 16 vCPUs (Intel Xeon)."]}